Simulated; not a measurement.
{"formula": "BaYAgSe3", "space_group": "Cmcm", "property": "effective masses", "method": {"name": "r²SCAN+rVV10 without spin–orbit coupling or phonons, as the bare bands' conductivity masses, averaged over each edge's carriers at 300 K", "program": "The DFT code and BoltzTraP2 26.3.1", "known_error": "In our tests against HSE06 with spin–orbit coupling, r²SCAN's mean masses were 8% off for the electrons of 12 semiconductors and 13% off for the holes of nine, which were mostly too light."}, "notes": ["A carrier's mass is the harmonic mean over directions.", "The distance to the next band is the least at one k-point, among the states within 0.1 eV of the edge.", "Coordinates of k are in the reciprocal axes of the conventional cell.", "The remaining notes are on the crystal's structure and ground state.", "r²SCAN+rVV10 puts Cu's and Ag's filled d levels too high, so such a compound's gap is typically 0.6 to 1.1 eV too narrow, and can close."], "structure": {"cell": {"a": 4.252, "b": 14.1, "c": 10.679}, "sites": [["Ag", "4c", 0, 0.4683, 0.25], ["Ba", "4c", 0, 0.7504, 0.25], ["Y", "4a", 0, 0, 0], ["Se", "4c", 0, 0.0787, 0.25], ["Se", "8f", 0, 0.3629, 0.0494]], "relaxed_in": "r²SCAN+rVV10", "starting_structure": "a measured one from the Crystallography Open Database"}, "values": {"electron_mass_mₑ": 0.68, "electron_masses_by_direction_mₑ": {"along a": 0.4, "along b": 0.99, "along c": 1.1}, "electron_density_of_states_mass_mₑ": 0.74, "effective_density_of_conduction_states_at_300_K_per_cm3": 1.6e+19, "conduction_bottom_at": "zone-boundary point k = (0, 1, 0)", "distance_to_the_next_conduction_band_eV": 0.31, "hole_mass_mₑ": 0.65, "hole_masses_by_direction_mₑ": {"along a": 0.38, "along c": 0.92, "along b": 1.1}, "hole_density_of_states_mass_mₑ": 0.71, "effective_density_of_valence_states_at_300_K_per_cm3": 1.5e+19, "valence_top_at": "Γ", "distance_to_the_next_valence_band_eV": 0.0}, "ground_state": {"method": "r²SCAN+rVV10", "program": "dft", "energy_above_hull_meV_per_atom": 0, "magnetic_order": "none"}, "run_times": {"this_property": ["r²SCAN+rVV10 single point with band energies, 6 runs (12 atoms, 48 k-points): from 10 s (bands at 42 k-points) to 44 s (bands at 320 k-points) on 16 vCPUs, summing to 2.5 min.", "BoltzTraP2, band interpolation and Boltzmann transport (12 atoms, 6 bands, 466 irreducible k-points): 12 s on 4 vCPUs (AMD EPYC).", "Together these used 40 vCPU-minutes."]}}